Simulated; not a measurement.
{"formula": "LaCuGa3", "space_group": "I4mm", "property": "phonon spectrum", "method": {"name": "harmonic phonons by finite displacements in r²SCAN", "program": "The DFT code for the forces and phonopy 4.13 for the interpolation, with our own scripts for the force constants and sums", "known_error": "In our tests on crystals that r²SCAN makes metals without moments, the entropy at 298 K was typically 2% from the measured one and at worst 13% too low (13 crystals), the highest optical frequency at Γ, without any longitudinal shift, typically 4% and at worst 14% (14), and the zone's boundary wasn't tested."}, "notes": ["The force constants are from frozen waves at 10 distinct wavevectors, on a superlattice that is at least 12 Å across.", "The electrons are smeared by 0.15 eV, which weakens any anomaly that comes from the Fermi surface.", "The sums over the modes are given whether or not the crystal survives to each temperature, and leave out anharmonicity, thermal expansion and the electrons' part.", "The k-points can move a metal's low modes far: in our tests a denser mesh raised one by half in one metal, and made a large imaginary one real in another.", "An instability that the Fermi surface causes between the calculated wavevectors could be missed, as could a weak one to a uniform strain.", "The Debye temperature is that of a Debye spectrum with the same mean frequency, and can lie far from the usual one, which rests on the sound waves.", "The dispersion's lines are in the reciprocal axes of the conventional cell, and run from Γ up to the wave that doubles the primitive cell. A point with * is interpolated, which is least sure for the lowest branches, and can make a real mode imaginary.", "Wavevectors q are in the reciprocal axes of the conventional cell."], "caution": "The crystal's structure or ground state is in some doubt; see the notes after the results.", "structure": {"cell": {"a": 4.275, "c": 10.422}, "sites": [["La", "2a", 0, 0, 0], ["Cu", "2a", 0, 0, 0.3644], ["Ga", "2a", 0, 0, 0.5962], ["Ga", "4b", 0, 0.5, 0.2494]], "relaxed_in": "r²SCAN", "starting_structure": "a measured one from the Crystallography Open Database"}, "values": {"has_imaginary_modes": false, "highest_frequency_cm-1": 234, "optical_frequencies_at_gamma_cm-1": [76, 76, 91, 122, 122, 140, 166, 166, 191, 211, 211, 221], "frequencies_at_zone_boundary_cm-1": {"q = (0, 0, 1)": [60, 60, 76, 76, 97, 109, 109, 138, 144, 147, 169, 169, 212, 212, 225], "q = (1/2, 1/2, 0)": [66, 89, 93, 107, 110, 117, 119, 130, 148, 172, 173, 190, 194, 196, 234], "q = (1/2, 0, 1/2)": [71, 77, 83, 96, 112, 114, 123, 134, 146, 170, 176, 185, 194, 212, 228]}, "dispersion_cm-1": {"(ζ, 0, 0)": {"ζ = 0": [0, 0, 0, 76, 76, 91, 122, 122, 140, 166, 166, 191, 211, 211, 221], "ζ = 1/4*": [47, 54, 82, 84, 87, 107, 122, 122, 136, 166, 173, 189, 204, 212, 224], "ζ = 1/2": [67, 72, 93, 97, 109, 114, 125, 134, 144, 169, 176, 187, 194, 213, 228], "ζ = 3/4*": [64, 71, 86, 90, 108, 110, 119, 138, 142, 155, 169, 175, 205, 213, 228], "ζ = 1": [60, 60, 76, 76, 97, 109, 109, 138, 144, 147, 169, 169, 212, 212, 225]}, "(ζ, ζ, 0)": {"ζ = 0": [0, 0, 0, 76, 76, 91, 122, 122, 140, 166, 166, 191, 211, 211, 221], "ζ = 1/8*": [38, 39, 60, 84, 88, 93, 121, 122, 136, 166, 171, 189, 208, 209, 224], "ζ = 1/4": [67, 70, 78, 104, 104, 111, 117, 126, 133, 167, 178, 186, 201, 206, 228], "ζ = 3/8*": [68, 84, 96, 100, 108, 121, 123, 128, 142, 170, 176, 186, 196, 200, 232], "ζ = 1/2": [66, 89, 93, 107, 110, 117, 119, 130, 148, 172, 173, 190, 194, 196, 234]}, "(0, 0, ζ)": {"ζ = 0": [0, 0, 0, 76, 76, 91, 122, 122, 140, 166, 166, 191, 211, 211, 221], "ζ = 1/4*": [24, 24, 33, 77, 77, 100, 121, 121, 140, 167, 167, 187, 212, 212, 221], "ζ = 1/2": [44, 44, 64, 76, 76, 117, 117, 117, 142, 168, 168, 175, 212, 212, 222], "ζ = 3/4*": [57, 57, 75, 75, 87, 112, 112, 130, 143, 159, 169, 169, 212, 212, 224], "ζ = 1": [60, 60, 76, 76, 97, 109, 109, 138, 144, 147, 169, 169, 212, 212, 225]}}, "density_of_states": {"bin_width_cm-1": 20, "percent_of_modes": [0, 1, 3, 9, 14, 17, 14, 4, 14, 9, 9, 7]}, "mean_frequency_cm-1": 139, "mean_frequency_by_element_cm-1": {"La": 107, "Cu": 159, "Ga": 143}, "debye_temperature_of_the_mean_frequency_K": 267, "widest_gap_cm-1": 8, "branch_groups": [{"branches": 14, "range_cm-1": [0, 213], "kinetic_energy_percent": {"Ga": 61, "La": 21, "Cu": 18}}, {"branches": 1, "range_cm-1": [221, 234], "kinetic_energy_percent": {"Ga": 52, "Cu": 47}}], "zero_point_energy_meV_per_atom": 25.9, "vibrational_free_energy_meV_per_atom": {"50 K": 25, "100 K": 21, "200 K": -1, "298 K": -35, "600 K": -181, "1000 K": -435}, "vibrational_entropy_J_per_K_mol_atoms": {"50 K": 4.1, "100 K": 13.6, "200 K": 27.9, "298 K": 37.3, "600 K": 54.3, "1000 K": 67.0}, "isochoric_heat_capacity_J_per_K_mol_atoms": {"50 K": 8.9, "100 K": 17.9, "200 K": 22.8, "298 K": 23.9, "600 K": 24.7, "1000 K": 24.8}, "isochoric_specific_heat_at_298_K_J_per_g_K": 0.291, "mean_on_site_force_constant_N_per_m": {"La": 101, "Cu": 107, "Ga": 94}, "rms_displacement_along_one_axis_at_298_K_Å": {"La": 0.08, "Cu": 0.093, "Ga": 0.092}, "rms_displacement_along_one_axis_at_0_K_Å": {"La": 0.035, "Cu": 0.045, "Ga": 0.044}, "rms_displacement_by_axis_at_298_K_Å": {"La": {"c": 0.09, "perpendicular to c": 0.074}, "Cu": {"c": 0.091, "perpendicular to c": 0.095}, "Ga": {"c": 0.09, "perpendicular to c": 0.093}}}, "measured": ["Measured: Debye temperature 328 K (powder, calorimetric, heat capacity)."], "ground_state": {"method": "r²SCAN", "program": "dft", "energy_above_hull_meV_per_atom": 0, "magnetic_order": "none"}, "notes_on_the_results": {"notes": ["The zone's boundary is listed only where a wave doubles the cell. The softest mode there has 56% of its kinetic energy on Ga, 33% on Cu and 11% on La, and moves the atoms mostly perpendicular to c. Cu moves furthest.", "The remaining notes are on the crystal's structure and ground state.", "Learned potentials relaxed some other structures of this formula and put them higher, and DFT didn't calculate them, so one may still be lower."]}, "run_times": {"this_property": ["r²SCAN single point (5 atoms, 1,024 k-points): 16 s on 4 vCPUs (AMD EPYC).", "r²SCAN single point, 58 runs: from 15 s (5 atoms, 1,024 k-points) to 2.1 min (20 atoms, 256 k-points) on 16 vCPUs, summing to 52 min.", "phonopy, phonon spectrum and thermal properties from given force constants (5 atoms): 2 s on 4 vCPUs (AMD EPYC).", "phonopy, phonon density of states from given force constants (5 atoms): 2 s on 4 vCPUs (AMD EPYC).", "phonopy, phonon dispersion from given force constants (5 atoms): 2 s on 4 vCPUs (AMD EPYC).", "Together these used 14 vCPU-hours."]}}